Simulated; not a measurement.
{"formula": "Gd", "space_group": "R-3m", "property": "magnetic moments under pressure", "method": {"name": "r²SCAN, from cells of slightly less and more volume with the shape and atoms relaxed, at 0 K", "program": "dft", "known_error": "In our tests of r²SCAN on three strongly magnetic metals, the net moment's fall with pressure was within 12% of the measured one in two of them, but three times too small in YFe₂, and in 29 crystals whose d ln m/d ln V was 1 or more, another meta-GGA found no magnetic order in half, and typically differed by a factor of two in the rest."}, "notes": ["The remaining notes are on the crystal's structure and ground state.", "A real form can lie above another if it is made at high pressure or temperature. DFT can also misrank two forms, as r²SCAN puts rutile above anatase, and hcp Co above bcc.", "r²SCAN can choose the wrong magnetic order in a metal."], "caution": "The crystal's structure or ground state is in some doubt; see the notes after the results.", "values": {"log_moment_slope_with_log_volume": 0.06, "hydrostatic_bulk_modulus_GPa": 38.0}, "measured": ["Measured on Gd (P63/mmc): bulk modulus 38.3 GPa.", "Measured on Gd (P63/mmc): bulk modulus 38.3 GPa (298 K, isothermal)."], "structure": {"cell": {"a": 3.665, "c": 26.536}, "sites": [["Gd", "3a", 0, 0, 0], ["Gd", "6c", 0, 0, 0.2231]], "relaxed_in": "r²SCAN", "starting_structure": "a calculated one from the Materials Project"}, "ground_state": {"method": "r²SCAN", "program": "dft", "energy_above_hull_meV_per_atom": 21, "magnetic_order": "antiferromagnetic"}, "notes_on_the_results": {"notes": ["With 2% less and more volume (steps of 0.02 in ln V), and the shape and atoms relaxed, in the same magnetic order, the pressure changes by +0.78 and −0.74 GPa, which is a bulk modulus of 38.0 GPa. Each 1% of volume changes a by 0.31% and c by 0.39%.", "The integral of the spin density's size, which is 8.07 μB per atom, changes by −0.12% when squeezed and by +0.11% when stretched, so d ln m/d ln V is 0.06.", "The remaining notes are on the crystal's structure and ground state.", "Another structure of this formula, a measured one (COD 9010991) in space group P6_3/mmc, lies 21 meV per atom below the crystal.", "A non-collinear magnetic order, of which none was calculated, is likely to be lower."]}, "run_times": {"this_property": ["r²SCAN relaxation in a fixed cell, 5 runs (6 atoms, 484 k-points, spin-polarised): from 13 s (1 step) to 20 s (3 steps) on 16 vCPUs (AMD EPYC), summing to 83 s."]}}